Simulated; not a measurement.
{"formula": "AgTeBr4", "space_group": "Cccm", "property": "plasma frequency and Fermi velocity", "method": {"name": "r²SCAN+rVV10", "program": "The DFT code and BoltzTraP2 26.3.1", "known_error": "In our tests on 28 metals, its plasma frequencies missed the measured ones by 13% in the median and were mostly too high, most of all in the magnets Fe and FeSn, at 1.7 and 2.6 times the measured."}, "notes": ["BoltzTraP2 interpolated the bands from 4633 irreducible k-points. The sums over the Fermi surface are at 300 K, without spin–orbit coupling. The plasma frequency is Drude's, unscreened. All electrons are taken to have one mean free path λ, which isn't calculated. Correlations that make electrons heavier are left out."], "caution": "The crystal's structure or ground state is in some doubt; see the notes after the results.", "structure": {"cell": {"a": 8.012, "b": 11.297, "c": 8.102}, "sites": [["Ag", "4a", 0, 0, 0.25], ["Te", "4e", 0.25, 0.25, 0], ["Br", "8h", 0, 0.2547, 0.25], ["Br", "8l", 0.2505, 0.0102, 0]], "relaxed_in": "r²SCAN+rVV10", "starting_structure": "a calculated one from the Alexandria database"}, "values": {"plasma_frequency_eV": 4.08, "rms_fermi_velocity_1e5_m_per_s": 11.3, "resistivity_times_mean_free_path_1e-16_ohm_m2": 33.5, "lowest_plasma_frequency_eV": 0.28, "highest_plasma_frequency_eV": 5.05, "resistivity_times_mean_free_path_along_best_axis_1e-16_ohm_m2": 21.8, "resistivity_times_mean_free_path_along_worst_axis_1e-16_ohm_m2": null}, "ground_state": {"method": "r²SCAN+rVV10", "program": "dft", "energy_above_hull_meV_per_atom": 45, "magnetic_order": "none"}, "notes_on_the_results": {"notes": ["The plasma frequency is 5.05 eV along c, 4.93 along a and 0.28 along b, with a root mean square of 4.08. On their own k-mesh, these sums have 0.15 states per eV and atom at the Fermi level.", "The resistivity times λ is 21.8 × 10⁻¹⁶ Ω m² along c, 22.9 along a and 7000 along b, with a harmonic mean of 33.5. A product of over 999 isn't given as a value, since it is only rough, and the k-mesh's noise can make it far too low.", "The remaining notes are on the crystal's structure and ground state.", "In our runs, under 1% of the halogen-rich crystals that began from a measured structure were metals without moments. So the real crystal may distort, split its valences or take moments, and have a gap, though HSE06 seldom opened one in such a metal's own structure."]}, "run_times": {"this_property": ["r²SCAN+rVV10 single point with band energies, 15 runs (12 atoms, 128 k-points): from 6 s (bands at 42 k-points) to 73 s (bands at 1,159 k-points) on 16 vCPUs, summing to 9.1 min.", "BoltzTraP2, band interpolation and Boltzmann transport, 5 runs (12 atoms, 2 bands): from 7 s (256 irreducible k-points) to 20 s (1,830 irreducible k-points) on 4 vCPUs (AMD EPYC), summing to 52 s.", "BoltzTraP2, band interpolation and Boltzmann transport (12 atoms, 2 bands, 4,633 irreducible k-points): 56 s on 32 vCPUs (AMD EPYC).", "Together these used 3.0 vCPU-hours."]}}